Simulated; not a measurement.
{"what": "Modifying a surface, as before an etch: N replaced by 2 O, on bare cubic TaN(100)", "coverage": "1 exchange in the cell, which is 1.3 per nm², or 1/8 for each (1×1) cell of the unreconstructed face", "series": "The coverage changes, through 1, 2, 4, 6 and 8 in the cell.", "method": "Plane-wave PAW DFT in our DFT code, with a smooth cutoff centred on 570 eV, a shifted 4×4 mesh, a dipole correction, and Gaussian smearing of 0.2 eV, extrapolated to zero. Slabs and gases were relaxed in r²SCAN+rVV10. RPBE and rev-vdW-DF2 are single points on the r²SCAN+rVV10 structures and lattice, and of those only rev-vdW-DF2 has dispersion. The cell keeps the untreated lattice, so a modified layer can be strained. Energies have no zero-point, thermal or spin–orbit terms, and none is a barrier. Each slab's energy had a search for lower electronic states, spin-polarised ones included. Each gas is the lowest of a few shapes, in each functional's own lowest spin, which needn't be the measured ground state.", "starting_surface": "Ta₃₂N₃₂, over 77.0 Å². The slab was cut from the bulk crystal, with 4 atomic layers. The lowest 2 are held at the bulk's places.", "search": "Basin hopping with short anneals, on the learned potentials PET-MAD-XS and PET-MAD-S (1.6), which have no spin, tried 4,717 structures, with the added atoms on the surface, in its bonds and beneath it. The lowest structures at a neighbouring coverage (after a further search) were also tried here, first on a learned potential. The structure shown was missed by this coverage's own search, and taken from another calculation of the same atoms. The surface's own atoms could move, but none was added or lost beyond the exchange, which fixes only the net composition. A structure didn't count if a molecule had come off, if two like added atoms had bonded, if one lay among the held atoms, or if it stood over 6 Å above the starting top. DFT calculated 8 of them and relaxed 8, with PET-MAD-S choosing the optimiser's steps. DFT ranked them without spin, apart from the few that had a search for lower states. The lowest in this cell needn't be the real surface's form, nor one that it can reach.", "known_errors": "This surface's values haven't been checked against measurements. On elemental metals, r²SCAN+rVV10 overbound 14 measured adatoms by a mean 12% of their bonds (0.41 eV), and RPBE erred by 5%. Against nine measured enthalpies of reactions among main-group gases, the bare electronic energies were off by a mean 2% (0.16 eV) in r²SCAN+rVV10, 8% in RPBE, 5% in rev-vdW-DF2 and 2% in HSE06. Against four of tungsten's fluorides, which also lack spin–orbit coupling, r²SCAN+rVV10 overbound by a mean 7% (0.9 eV). Removal energies haven't been checked against measurements, and aren't etch rates. They can jump by several eV between coverages, with how well the hole heals. Of about 1,600 whose remaining atoms another calculation also reached, a fifth were over 10% lower with the rest in its lowest known form. RPBE's removal energies can be far below the others'. In one test each on Si, TiN and HfO₂, relaxing the slabs in RPBE at its own volume raised them by 1, 5 and 19% (up to 0.65 eV), which closed under a fifth of that difference. A second search, twice as hard and from another seed, ended over 0.05 eV a cell above or below the first in 3 of 78 plain overlayers, and in 33 of 76 rebuilt layers. Those 33 differed by a median 3% of the mean reaction energy (0.04 eV), and four by over 10%. On the same structures and one k-point, VASP differed from our DFT code by a mean 0.7% in both 173 reaction energies (0.01 eV) and 100 removal energies (0.03 eV). Lower structures can still have been missed. A rebuilt layer's shift of levels depends on the structure that its search ended in, which all the methods share. In 76 such layers a second search moved it by a mean 22% (0.24 eV) in r²SCAN+rVV10, and by up to 2 eV, with a change of sign. It moved 78 plain overlayers' shifts by a mean 4%, and seven of those by 0.05 to 0.5 eV. We relaxed four structures on this face again in r²SCAN+rVV10, on a slab with two more free layers. That lowered their mean reaction energies by 1 to 6% (0.06 to 0.30 eV), and moved their changes of the work function by at most 8%. The thicker slab needn't be converged either.", "doubts": ["Some of these results are doubtful; see the notes after them."], "lowest_structure_in_r²SCAN+rVV10": "Back bonds broken in the cell, besides those of the atoms that were exchanged: 22. Added atoms that lie beneath a neighbour: 0. Atoms other than H, N, O, S and halogens that lie over 1.2 Å from the starting places that they best match: 4 Ta (up to 2.0 Å). New bonds among the surface's own atoms: 3 Ta–N.", "reaction_energies_eV (negative is downhill)": [{"reaction": "N(surface) + 2 H₂O(g) → 2 O(surface) + NH₃(g) + 1/2 H₂(g)", "methods_on_its_sign": "they agree"}, {"reaction": "N(surface) + O₂(g) → 2 O(surface) + 1/2 N₂(g)", "methods_on_its_sign": "they agree"}], "taking_off_an_atom": {"about": "The energy to take one atom of the surface into the gas, alone or with ligands from within 5 Å. PET-MAD-S ranked up to 12 unlike atoms that have enough within that reach, mostly with only their own and the nearest others, and DFT relaxed what the easiest of those left behind. That had no further search, so each value is an upper bound on its reaction's energy in this cell. A lone atom was taken from a modified site. Bonds and moves are net changes, since a like atom can drop into the hole. Only these products were tried.", "from_this_surface": [{"leaves_as": "Ta(g)", "its_unpaired_electrons_in_r²SCAN+rVV10": 3, "energy_eV": {"RPBE": 11.61, "rev-vdW-DF2": 12.97}, "methods_on_the_sign": "they agree", "bonds_cut": {"Ta–N": 3, "Ta–O": 1}, "atoms_tried": 1, "largest_move_of_the_rest_Å": 0.2, "doubts": ["Some of these results are doubtful; see the notes after them."], "notes_on_the_results": {"doubts": ["It's magnetic in r²SCAN+rVV10 (0.6 μB over all atoms) but hardly or not at all in RPBE, so that may be r²SCAN's known excess of magnetism."]}}, {"leaves_as": "TaO₂(g)", "its_unpaired_electrons_in_r²SCAN+rVV10": 1, "energy_eV": {"RPBE": 7.86, "rev-vdW-DF2": 9.55}, "methods_on_the_sign": "they agree", "bonds_cut": {"Ta–N": 5, "Ta–O": 4}, "its_ligands": "It had none of its 2 ligands, and took 2 from other atoms.", "atoms_tried": 3, "largest_move_of_the_rest_Å": 0.23, "doubts": ["Some of these results are doubtful; see the notes after them."], "with_the_rest_in_its_lowest_known_form": {"about": "Another calculation reached a lower structure of the remaining atoms, by taking TaO₂ off the surface with N replaced by 2 O (1 in the cell), in another structure of that surface. Getting there from this one may take several hops, which weren't calculated.", "energy_eV": {"r²SCAN+rVV10": 7.65, "RPBE": 6.26, "rev-vdW-DF2": 6.3}}, "notes_on_the_results": {"doubts": ["It's magnetic in r²SCAN+rVV10 (0.9 μB over all atoms) but hardly or not at all in RPBE, so that may be r²SCAN's known excess of magnetism."]}}, {"leaves_as": "NO(g)", "its_unpaired_electrons_in_r²SCAN+rVV10": 1, "energy_eV": {"RPBE": 7.74, "rev-vdW-DF2": 8.56}, "methods_on_the_sign": "they agree", "bonds_cut": {"Ta–N": 4, "Ta–O": 2}, "net_bonds_gained_by_the_rest": {"Ta–Ta": 2, "Ta–N": 1}, "its_ligands": "It had none of its 1 ligand, and took 1 from other atoms.", "atoms_tried": 4, "largest_move_of_the_rest_Å": 1.29, "with_the_rest_in_its_lowest_known_form": {"about": "Another calculation reached a lower structure of the remaining atoms, by taking NO off the surface with N replaced by 2 O (1 in the cell), in another structure of that surface. Getting there from this one may take several hops, which weren't calculated.", "energy_eV": {"r²SCAN+rVV10": 8.57, "RPBE": 7.78, "rev-vdW-DF2": 7.45}, "doubts": ["Some of these results are doubtful; see the notes after them."], "notes_on_the_results": {"doubts": ["It's magnetic in r²SCAN+rVV10 (1.5 μB over all atoms) but hardly or not at all in RPBE, so that may be r²SCAN's known excess of magnetism."]}}}], "from_the_starting_surface": [{"leaves_as": "Ta(g)", "its_unpaired_electrons_in_r²SCAN+rVV10": 3, "energy_eV": {"r²SCAN+rVV10": 9.05, "RPBE": 7.91, "rev-vdW-DF2": 9.18}, "methods_on_the_sign": "they agree", "bonds_cut": {"Ta–N": 5}, "atoms_tried": 1, "largest_move_of_the_rest_Å": 0.29}]}, "the_modified_layer": {"about": "All in r²SCAN+rVV10, as means over each group. For the surface's own atoms, two numbers are the values before and after the modification. Bonds are judged by distance. A back bond joins two of the starting surface's atoms, other than H and terminal groups, and counts as broken once it's 25% longer or another atom has gone into it. ICOHP (more negative for a stronger covalent bond, and not a bond energy) and the bond order ICOBI come from our DFT code's own, still provisional projection, and compare only between bonds of the same elements. Bader's charges are left out where their basins are in doubt. Löwdin's depend on the projection, and show only trends.", "added_atoms": [{"atoms": "2 O, bonded to 2 Ta", "height_over_those_Å": 1.1, "Bader_charge_e": -1.2, "Löwdin_charge_e": -0.63, "O–Ta": {"length_Å": 1.91, "ICOHP_eV": -7.12, "ICOBI": 0.91}}], "lowest_and_highest_added_atom_over_the_starting_top_Å": [1.95, 1.95], "mean_distance_to_the_nearest_like_added_atom_Å": {"O": 6.19}, "the_surface's_atoms": [{"atoms": "4 Ta, bonded to 1 O of the added atoms", "rise_Å": 1.2, "Bader_charge_e": [1.9, 2.53], "change_of_Löwdin_charge_e": 0.46, "back_bonds_an_atom": {"before": 5.0, "kept": 2.2, "broken": 2.8, "new": {"N": 0.8}}, "kept_back_bonds": {"to": "N", "length_Å": [2.203, 1.943], "ICOHP_eV": [-4.0, -7.43], "ICOBI": [0.556, 1.052]}}], "broken_back_bonds_in_the_cell": 22, "the_cell's_net_and_summed_absolute_moments_μB": {"after": [1.14, 1.1], "note": "1.1 of that last sum lies on the held atoms at the slab's back, and not in the modified layer."}}, "levels_eV": {"work_function_before_and_after": {"r²SCAN+rVV10": [3.12, 3.89], "RPBE": [2.94, 3.7], "rev-vdW-DF2": [3.52, 4.18]}, "its_change": {"RPBE": 0.76, "rev-vdW-DF2": 0.66}}, "other_structures": {"others_that_r²SCAN+rVV10_relaxed_to_within_0.01_to_0.2_eV_a_cell": 0, "some_with_other_sites_or_bonds (which needn't be the next lowest)": [{"r²SCAN+rVV10_energy_above_this_one_eV_a_cell": 0.74, "added_atoms": "2 O bonded to 1 Ta. Broken bonds of the surface's own: 2."}]}, "structure": {"about": "Relaxed in r²SCAN+rVV10, in Cartesian Å, and without its 32 deepest atoms.", "cell": [[8.774, 0.0, 0.0], [0.0, 8.774, 0.0], [0.0, 0.0, 26.0]], "added": ["O 8.77 0.00 10.74", "O 4.39 4.38 10.74"], "others": ["N 2.20 6.58 10.71", "N 6.58 2.19 10.68", "Ta 3.28 5.49 9.65", "Ta 1.11 7.67 9.65", "Ta 7.67 1.10 9.63", "Ta 5.49 3.28 9.63", "N 6.50 8.66 8.65", "N 4.28 2.11 8.65", "N 0.11 2.28 8.65", "N 6.67 4.50 8.65", "N 2.11 4.34 8.60", "N 8.73 6.49 8.60", "N 4.43 6.67 8.60", "N 2.28 0.05 8.60", "Ta 2.19 2.19 8.32", "Ta 6.58 6.58 8.32", "Ta 4.42 0.03 8.32", "Ta 8.74 4.36 8.32", "Ta 8.66 6.62 6.43", "Ta 2.23 4.27 6.43", "Ta 2.15 0.12 6.43", "Ta 4.50 6.54 6.43", "Ta 6.58 8.72 6.41", "Ta 0.05 2.19 6.41", "Ta 4.33 2.20 6.41", "Ta 6.58 4.44 6.41", "N 8.77 0.00 6.37", "N 4.39 4.38 6.37", "N 2.19 6.58 6.31", "N 4.34 8.73 6.27", "N 0.05 4.43 6.27"]}, "second_search": {"method": "A random sample of series was searched again, twice as hard and from another seed, with the same DFT.", "lowest_structure_in_r²SCAN+rVV10": "Back bonds broken in the cell, besides those of the atoms that were exchanged: 22. Added atoms that lie beneath a neighbour: 0. Atoms other than H, N, O, S and halogens that lie over 1.2 Å from the starting places that they best match: 4 Ta (up to 2.0 Å). New bonds among the surface's own atoms: 3 Ta–N.", "mean_energy_of N(surface) + 2 H₂O(g) → 2 O(surface) + NH₃(g) + 1/2 H₂(g), eV": {"r²SCAN+rVV10": -3.7, "RPBE": -4.03, "rev-vdW-DF2": -2.33}, "change_of_the_work_function_eV": {"r²SCAN+rVV10": 0.77, "RPBE": 0.76, "rev-vdW-DF2": 0.67}}, "notes_on_the_results": {"doubts": ["It's magnetic in r²SCAN+rVV10 (1.1 μB over all atoms) but hardly or not at all in RPBE, so that may be r²SCAN's known excess of magnetism."]}, "run_times": ["r²SCAN+rVV10 relaxation of the starting surface in our DFT code, with other functionals' single points (64 atoms): 1,971 s on 16 vCPUs (AMD EPYC).", "r²SCAN+rVV10 relaxations of a gas in our DFT code, with other functionals' single points, 8 runs (1 to 4 atoms): 29 to 800 s each on 8 vCPUs (AMD EPYC).", "r²SCAN+rVV10 relaxations with the treatment undone, in our DFT code (64 atoms): 180 s on 32 vCPUs (Intel Xeon).", "r²SCAN+rVV10 relaxations of the surfaces that products leave behind, in our DFT code, with other functionals' single points, 2 runs (63 atoms): 1,240 to 13,846 s each on 32 vCPUs (AMD EPYC).", "basin hopping on the learned potentials PET-MAD-XS and PET-MAD-S (1.6), 5 runs (65 atoms): 753 to 1,795 s each on 16 vCPUs (AMD EPYC).", "r²SCAN+rVV10 relaxations of a coverage's candidates in our DFT code, with other functionals' single points, 3 runs (65 atoms): 2,357 to 6,492 s each on 32 vCPUs (AMD EPYC).", "relaxations with a learned potential, and not DFT (65 atoms): 2 s on one shared H100."]}